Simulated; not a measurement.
{"formula": "Cs3Mg2CdF9", "space_group": "P-3m1", "property": "band gap", "method": {"name": "HSE06, without phonons or spin–orbit coupling, but for the values that name the coupling", "program": "dft"}, "notes": ["HSE06's band edges were sought on its k-mesh, at points where the ground state's bands lie at or near their edges, and where its own levels pointed to a narrower gap. So a place that symmetry doesn't fix is usually taken from those bands, and is only rough.", "Coordinates of k are in the reciprocal axes of the conventional cell."], "values": {"band_gap_eV": 7.4, "gap_type": "indirect", "valence_top_at": "near k = (0.19, 0, 0.45)", "conduction_bottom_at": "Γ", "least_direct_gap_eV": 7.46, "least_direct_gap_at": "Γ", "band_gap_with_spin_orbit_eV": 7.32}, "structure": {"cell": {"a": 6.039, "c": 7.413}, "sites": [["Cs", "1a", 0, 0, 0], ["Cs", "2d", "1/3", "2/3", 0.3355], ["Mg", "2d", "1/3", "2/3", 0.8442], ["Cd", "1b", 0, 0, 0.5], ["F", "3e", 0.5, 0, 0], ["F", "6i", 0.176, 0.824, 0.6806]], "relaxed_in": "r²SCAN", "starting_structure": "a calculated one from the Alexandria database"}, "ground_state": {"method": "r²SCAN", "program": "dft", "energy_above_hull_meV_per_atom": 26, "band_gap_eV": 6.08, "magnetic_order": "none"}, "notes_on_the_results": {"notes": ["The gap with spin–orbit coupling is HSE06's, less the 0.08 eV that the coupling takes from the gap in r²SCAN on this structure."], "on_the_method": {"known_error": "In our tests on 19 halides to which it gave over 6 eV, HSE06 was 2 eV narrower than the measured gap on average."}}, "run_times": {"this_property": ["HSE06 single point with band energies (15 atoms, 18 k-points, bands at 4 k-points): 13 s on 16 vCPUs (Intel Xeon).", "r²SCAN+SOC single point with band energies (15 atoms, 36 k-points, with a search for the band edges over many further k-points): 7 s on 16 vCPUs (AMD EPYC).", "Together these used 5.3 vCPU-minutes.", "Of these, the runs added for a study of the band edges with spin–orbit coupling (methods run: r²SCAN+SOC) used 1.9 vCPU-minutes.", "A calculation may also rest on runs that weren't added for it."]}}